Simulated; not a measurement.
{"formula": "ZrTaB2", "space_group": "Amm2", "property": "optical response and colour of a metal", "method": {"name": "r²SCAN", "program": "dft", "known_error": "In our tests on 21 metals, its reflectance near 633 nm missed the measured one by 4 percentage points in the median, but by 19 to 28 in copper, TiN and AuAl₂, and in an earlier test by 38 in VN."}, "notes": ["The spectrum is that of independent particles, without local fields or spin–orbit coupling. The free electrons' damping isn't calculated, but taken as 0.1 eV. The transitions between bands are smeared by 0.1 eV, and their lifetimes, which would smooth peaks and dips, are left out.", "A reflectance is a flat surface's at normal incidence, and the colour is that of its mirror reflection in daylight. They and ε are means over polarisations. The film is free-standing and has that mean ε, and the sunlight is AM1.5G. The sphere is far smaller than the wavelength, and a value for a range is a mean over photon energy.", "The lowest plasmon is taken as the first energy at which ε₁ rises through zero with an ε₂ under 2, or under 5 if that zero is sharp. The strongest peak of energy loss can lie far higher. Over 8 eV ε₁ often grazes zero, so the plasmon can be many eV wide, and another zero could have counted. Its energy hasn't been tested against measurement."], "values": {"unscreened_plasma_energy_of_free_electrons_eV": 4.82, "least_unscreened_plasma_energy_over_polarisations_eV": 3.42, "polarisation_of_plasmon_and_onset": "along a", "lowest_plasmon_eV": 21.12, "interband_onset_eV": null, "reflectance_percent": {"450 nm": 42, "550 nm": 47, "633 nm": 50, "650 nm": 51}, "permittivity_at_633_nm": {"ε1": 5.6, "ε2": 18}, "interband_ε2": {"0.5 eV": 14, "0.75 eV": 14, "1 eV": 14, "1.25 eV": 16, "1.5 eV": 19, "2 eV": 18, "3 eV": 14, "5 eV": 13}, "colour_CIELAB": {"L*": 74, "a*": 1, "b*": 6, "C*": 6}, "sunlight_absorbed_by_an_opaque_piece_percent": 48, "daylight_through_a_10_nm_film_percent": 27, "width_of_hyperbolic_range_eV": 0.14, "absorption_of_a_small_sphere_in_water_um2_per_um3": {"400 to 700 nm": 14, "700 to 1350 nm": 4.9}, "mean_interband_ε2_from_800_to_2500_nm": 15}, "structure": {"cell": {"a": 3.173, "b": 3.399, "c": 9.15}, "sites": [["Zr", "2a", 0, 0, 0], ["Ta", "2b", 0.5, 0, 0.2867], ["B", "2a", 0, 0, 0.7073], ["B", "2b", 0.5, 0, 0.6009]], "relaxed_in": "r²SCAN", "starting_structure": "a guess, made by putting other elements into a known structure and scaling its cell"}, "ground_state": {"method": "r²SCAN", "program": "dft", "energy_above_hull_meV_per_atom": 52, "magnetic_order": "none"}, "notes_on_the_results": {"notes": ["The free electrons' plasma energy is 4.82 eV (6.6 along a, 3.8 along b and 3.4 along c). The plasmon is given for light polarised along a, where the crystal conducts best. That polarisation's ε₁ first rises through zero at 2.29 eV, but with an ε₂ of 10 that is too damped to count as a plasmon. The lowest zero that is sharp, or has little loss, is the plasmon at 21.12 eV.", "Up to 8 eV, the mean ε₂ of the transitions between bands has a local peak of 20 at 1.7 eV. For light polarised along a, the ε₂ of the transitions between bands is already over 1 at 0.3 eV, the lowest energy that is looked at, so no onset is given. A clear window, in which it stays under 1 just above the plasmon, is looked for only where the plasmon lies under 5 eV.", "At 633 nm, by axis, ε is −3.0 + 12i along a, 9.7 + 21i along b and 10 + 21i along c.", "The absorption of a small sphere of it in water has no strong, clear peak between 0.5 and 5 eV, but rises to 36 μm² per μm³ by 5 eV. The sphere's plasmon needs ε₁ near −3.5 and a small ε₂.", "From 0.98 eV to 1.12 eV the crystal is hyperbolic: ε₁ is negative for one polarisation and positive for another, and in both larger in size than ε₂. The loss matters least at 1.06 eV, where ε is −22 + 19i along a, 12 + 15i along b and 16 + 14i along c. Its lower end is set by the positive ε₁, and just beyond it ε is 14 + 14i along c. Its upper end is set by the negative ε₁, and just beyond it ε is −18 + 18i along a."]}, "run_times": {"this_property": ["r²SCAN single point with independent-particle optics (4 atoms, 1,200 k-points, 600-point k-mesh for the optics, 43 bands, k·p interpolation between the k-points): 39 s on 4 vCPUs (AMD EPYC)."]}}